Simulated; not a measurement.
{"formula": "YPtAl6", "space_group": "P4/mmm", "property": "electric field gradients and quadrupole couplings", "method": {"name": "r²SCAN", "program": "dft", "known_error": "These runs use's own PAW data, which differ from the ground state's."}, "notes": ["The gradients are for atoms at rest. Vzz is the tensor's principal value of largest size. A coupling is the size of eQVzz/h, for the isotope's tabulated quadrupole moment Q (Stone, IAEA, INDC(NDS)-0833, 2021). A site's number counts its element's sites in the structure's order.", "Spin–orbit coupling is left out, which can move the gradients at and beside Pt. In our tests it moved some heavy elements' by next to nothing, and Bi's in Bi₂Se₃ by over half.", "We haven't compared a gradient at Pt with measurement, so the known error doesn't cover it."], "caution": "Some of these results are doubtful; see the notes after them.", "structure": {"cell": {"a": 4.184, "c": 8.591}, "sites": [["Y", "1a", 0, 0, 0], ["Pt", "1b", 0, 0, 0.5], ["Al", "2h", 0.5, 0.5, 0.1445], ["Al", "4i", 0, 0.5, 0.3331]], "relaxed_in": "r²SCAN", "starting_structure": "a calculated one from the Alexandria database"}, "values": {"sites": {"Y": {"Vzz_1e21_V_per_m2": 5.05, "asymmetry": 0.0}, "Pt": {"Vzz_1e21_V_per_m2": 10.4, "asymmetry": 0.0, "Vzz_axis": "along c"}, "Al1": {"Vzz_1e21_V_per_m2": -0.97, "asymmetry": 0.0, "isotope": "27Al", "quadrupole_coupling_size_MHz": 3.44, "highest_NQR_line_MHz": 1.03}, "Al2": {"Vzz_1e21_V_per_m2": 1.84, "asymmetry": 0.69, "isotope": "27Al", "quadrupole_coupling_size_MHz": 6.53, "highest_NQR_line_MHz": 1.82}}}, "ground_state": {"method": "r²SCAN", "program": "dft", "energy_above_hull_meV_per_atom": 58, "magnetic_order": "none"}, "notes_on_the_results": {"notes": ["By Löwdin's projections in the DFT code, Pt's d orbitals hold 9.04 electrons, and dxy + dx²−y² − (dxz + dyz)/2 − dz² is −0.02, with z along the axis of Vzz. These counts move charge from anions to cations, so they compare only between sites with like neighbours, and to about 0.03 electron. A positive imbalance makes Vzz more positive, but uneven p orbitals, which aren't counted, often outweigh it.", "The gradient at Pt is what is left of large parts that cancel.", "At Y, Al1 and Al2, a coarser mesh of k-points may change the gradient by up to a quarter, or by 0.04 × 10²¹ V/m² where it is small."]}, "run_times": {"this_property": ["r²SCAN single point with electric field gradients (8 atoms, 2,700 k-points): 16 s on 4 vCPUs (AMD EPYC).", "r²SCAN single point with electric field gradients on a coarser k-mesh as a check (8 atoms, 1,210 k-points): 31 s on 4 vCPUs (Intel Xeon).", "r²SCAN single point (8 atoms, 576 k-points): 10 s on 4 vCPUs (AMD EPYC).", "Together these used 3.8 vCPU-minutes."]}}